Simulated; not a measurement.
{"formula": "Hf2CoP", "space_group": "P2_1/m", "property": "Bader charges", "method": {"name": "r²SCAN, with Bader's analysis of the density", "program": "our DFT code", "known_error": "In our tests on over 100 crystals, our DFT code's and VASP's mean charges of an element differed by 0.01 e in the median, and by about 0.3 e at most, in perchlorates, where our DFT code's match a calculation with all the electrons."}, "notes": ["A Bader charge is not an oxidation state: in a salt it's usually smaller, and in an alloy it also counts how the atoms share the space.", "Our own script averages the atoms' charges, and gives any maximum of the density on a bond between two like atoms of a non-metal or metalloid to those atoms.", "Electrons between the atoms, as in an electride, count as an atom's unless the density has a maximum there.", "The values leave out spin–orbit coupling.", "The remaining notes are on the crystal's structure and ground state.", "r²SCAN puts the magnetic metals Cr, Fe and Co too low in energy beside many of their compounds, so one that has been made can seem unstable, most of all where that element is among its competing phases."], "structure": {"cell": {"a": 5.156, "b": 3.573, "c": 7.373, "beta": 109.25}, "sites": [["Hf", "2e", 0.2039, 0.25, 0.4187], ["Hf", "2e", 0.7277, 0.25, 0.9363], ["Co", "2e", 0.1407, 0.25, 0.7887], ["P", "2e", 0.6382, 0.25, 0.289]], "relaxed_in": "r²SCAN", "starting_structure": "a calculated one from the Materials Project"}, "values": {"mean_charges_e": {"Hf": 1.54, "Co": -1.44, "P": -1.64}, "mean_basin_volumes_Å3": {"Hf": 14.0, "Co": 16.9, "P": 19.3}}, "ground_state": {"method": "r²SCAN", "program": "our DFT code", "energy_above_hull_meV_per_atom": 22, "magnetic_order": "none"}, "run_times": {"this_property": ["Our DFT code, r²SCAN single point with Bader charges (8 atoms, 672 k-points): 14 s on 16 vCPUs (AMD EPYC)."]}}